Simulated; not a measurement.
{"material": "amorphous SiO₂/largely crystalline HfO₂ with an oxide layer of U, at 10.9×10¹⁴ cations/cm²", "family": "thinner and thicker dipole layers between amorphous silica and largely crystalline hafnia", "design": {"dopant": "U", "codopant": null, "share": 50, "cations": 12}, "added_cations_1e14_per_cm2": {"U": 10.88}, "method": "Learned potentials made this structure. NEP89 quenched the two films, and PET-MAD relaxed them, and then, with every mass set to 25 u, melted the middle of the stack at 5000 K, held it at 3200 K for 4.5 ps, cooled it to 1400 K in 9 ps and then to 100 K, and relaxed it. r²SCAN at 500 eV (PAW, Γ point, dipole correction) then relaxed it for up to 12 steps, towards 0.12 eV/Å. Atoms tagged 0 stayed where the potentials put them, and those tagged 2 moved as one body. The undoped stacks' and crystalline oxides' values were calculated beforehand in the DFT code, with the same PAW files. A threshold shift is the vacuum step of a blank, which is the same stack with a layer of HfO₂, less this stack's. The blank's layer has as many cations as this one. What HSE06 adds to the blank is taken from a blank with eight. No cell was tested for whether bonds still join the silica to the hafnia.", "check_against_measurements": "At this dose the method failed its check. With La, Al and Y, mean shifts from the blank were 0.37 V off, where predicting no shift gives 0.29, though the three came out in the measured order. From the stack with no layer, which wasn't the check's zero, they were 0.20 V off. The measured values were interpolated or scaled from other doses, and the other elements and quantities are unchecked at this one. No measured shift was compared for U.", "limits": "There is no silicon channel, gate metal or fixed charge, and the layer was put at the interface by hand. The potentials have no explicit long-range electrostatics. PET-MAD's energies favour large dipoles more than r²SCAN's do, so it probably exaggerates differences between layers. The slab's free faces can set its gap. The melt's height is fixed by an assumed volume for each oxide, which the added thickness mostly repeats.", "note": "This is one small glass. Its step scatters from glass to glass by 0.6 to 1.2 V, depending on the layer, so only the mean of many is a prediction. A state's shares are as the DFT code divides it among the atoms, and another division would give other shares.", "zero_of_the_shifts": "The blank only adds HfO₂ to HfO₂, which should shift nothing, yet its vacuum step lies 0.41 ± 0.05 V from that of the stack with no layer, for an unknown cause. So the zero of these shifts is unsure by about that much, and those from the blank were mostly more negative than the measured ones. This layer's mean shift is negative from the blank and positive from the stack with no layer, so the calculation doesn't show which way it moves a threshold.", "threshold_shift_of_all_cells_V": {"mean": -0.301, "standard_error": 0.068, "cells": 117, "mean_from_the_stack_with_no_layer": 0.096}, "r2SCAN": {"vacuum_step_hafnia_less_silica_eV": -1.275, "slab_gap_eV": 1.562, "highest_filled_state_shares": {"Si": 0.0, "O": 0.95, "Hf": 0.04, "U": 0.0}, "lowest_empty_state_shares": {"Si": 0.0, "O": 0.08, "Hf": 0.0, "U": 0.92}, "threshold_shift_V": -0.568, "largest_force_left_eV_per_angstrom": 0.333, "dopants": {"U": {"effective_coordination_number": 4.2, "oxygen_bond_angstrom": 1.984, "share_of_its_oxygens_on_Si": 0.22, "share_of_its_oxygens_on_Hf": 0.39}}, "Si_O_Si_bridges": 40, "oxygens_on_one_Si": 16, "O_O_bonds": 0}, "structure_from_the_learned_potentials": {"cell_angstrom": [10.5, 10.5, 33.0], "elements": "Si O O O O Si O Si O O O O O O O O Si O O O O Si Si O Si Si Si Si O O O O O O O O O Si O O O Si Si O O O Si O Si Si Si Si O O Si O O O O O O O Si Si O O Si Si O Si O O Hf O O O Hf O O Hf O Hf Hf Hf O O O Hf Hf Hf O O O O O O O O O O O Hf O Hf Hf O O O Hf Hf O Hf O Hf O O O O O Hf Hf O O O O O Hf O O O O Hf Hf O Hf O O O O O O O Hf Hf O O O U O O O O O U O O O O O O U O O O O O O O O O O O O O U O U U U O U O O O U U U O O O O U", "tags": "111110011001101000000000011101110111111111001001100110110110101100000001212111111121211212121212122122221121111111212222212221112212211122221222111111111111111111111111111111111111111111111111", "positions_angstrom": [[2.779, 0.34, 11.291], [7.421, 1.973, 12.774], [0.965, 2.946, 13.678], [2.588, 6.961, 12.002], [4.128, 0.228, 10.45], [8.188, 0.898, 6.959], [1.486, 5.811, 5.31], [0.106, 2.328, 14.929], [5.157, 5.332, 13.972], [5.612, 6.841, 7.306], [10.018, 4.666, 8.569], [0.693, 3.104, 11.024], [3.204, 4.207, 16.874], [2.063, 1.444, 7.93], [8.684, 8.958, 10.595], [3.98, 1.221, 5.981], [5.26, 0.381, 6.552], [0.76, 6.857, 7.625], [5.217, 0.581, 8.152], [10.128, 4.132, 6.063], [8.543, 2.496, 7.285], [6.962, 6.324, 8.105], [1.515, 7.2, 6.219], [6.756, 0.891, 6.146], [4.861, 9.972, 9.26], [2.654, 5.625, 11.087], [9.863, 2.29, 10.66], [8.672, 0.958, 13.032], [9.312, 0.175, 5.984], [6.025, 3.842, 11.332], [7.855, 4.565, 13.052], [4.051, 5.394, 10.293], [3.102, 7.544, 6.432], [4.849, 6.051, 20.142], [8.307, 9.915, 20.215], [2.835, 9.714, 12.439], [6.249, 9.416, 9.876], [0.592, 10.002, 20.908], [1.58, 0.091, 10.222], [10.194, 1.593, 9.24], [6.491, 5.389, 9.311], [3.059, 2.989, 17.952], [1.259, 4.335, 6.023], [4.125, 8.691, 8.567], [1.536, 5.708, 9.917], [7.865, 5.227, 7.239], [2.407, 1.551, 6.299], [0.076, 8.658, 12.345], [1.734, 3.04, 12.251], [0.943, 5.465, 8.446], [9.067, 4.085, 7.318], [7.73, 9.151, 9.299], [3.734, 9.928, 15.923], [0.387, 9.993, 7.849], [8.979, 8.72, 12.18], [0.803, 5.524, 16.398], [1.448, 0.438, 5.603], [8.527, 3.21, 10.749], [1.241, 9.656, 14.74], [7.754, 7.709, 8.538], [2.579, 4.39, 12.135], [8.077, 10.421, 8.304], [7.444, 3.396, 11.977], [5.611, 5.264, 10.639], [0.643, 8.482, 5.666], [5.111, 9.277, 6.227], [0.287, 9.986, 6.226], [4.492, 8.036, 7.111], [2.027, 2.975, 5.566], [0.948, 0.635, 8.85], [1.867, 4.512, 7.526], [9.357, 2.998, 19.105], [8.303, 9.75, 26.152], [3.086, 2.763, 24.023], [4.423, 9.743, 27.638], [0.541, 8.719, 19.936], [3.738, 7.879, 23.134], [4.27, 4.26, 21.987], [0.503, 4.295, 23.483], [0.657, 2.988, 20.301], [4.669, 1.169, 22.29], [2.642, 0.92, 22.89], [0.469, 0.988, 27.249], [5.164, 5.002, 23.607], [7.188, 1.001, 25.869], [10.16, 5.42, 18.663], [1.121, 1.606, 15.955], [5.72, 0.996, 27.262], [5.514, 4.038, 20.365], [3.06, 6.234, 26.158], [3.135, 9.662, 23.985], [1.614, 9.736, 27.676], [3.373, 9.239, 18.944], [4.423, 6.237, 27.64], [1.722, 8.323, 17.014], [1.615, 6.233, 27.677], [7.791, 8.08, 22.154], [6.868, 6.249, 27.69], [1.618, 2.734, 27.676], [8.553, 6.225, 24.01], [4.473, 4.493, 25.674], [0.471, 7.986, 27.253], [4.469, 0.991, 25.677], [0.47, 4.486, 27.252], [8.414, 1.561, 20.218], [0.847, 1.23, 23.57], [4.426, 2.745, 27.631], [1.6, 3.106, 18.598], [6.521, 9.55, 21.441], [0.648, 6.725, 20.58], [4.679, 8.77, 21.572], [9.5, 1.021, 23.375], [4.323, 3.217, 18.998], [9.153, 4.403, 23.236], [9.716, 1.0, 25.665], [2.678, 7.26, 21.465], [9.72, 7.994, 25.669], [4.473, 7.985, 25.68], [9.673, 9.749, 27.623], [5.72, 4.496, 27.264], [8.306, 6.249, 26.158], [5.486, 6.879, 23.268], [7.191, 7.997, 25.872], [6.869, 2.747, 27.684], [6.866, 9.747, 27.681], [8.565, 9.851, 24.144], [2.284, 4.179, 22.751], [5.914, 3.033, 24.001], [1.942, 0.986, 25.861], [9.674, 6.244, 27.631], [8.416, 2.663, 24.078], [8.304, 2.75, 26.153], [3.059, 9.737, 26.159], [8.998, 7.327, 19.692], [9.381, 8.071, 23.47], [8.559, 8.089, 17.007], [9.718, 4.498, 25.668], [1.946, 7.984, 25.868], [7.19, 4.502, 25.874], [1.942, 4.485, 25.863], [5.588, 0.135, 19.784], [9.676, 2.746, 27.625], [5.722, 7.993, 27.267], [3.058, 2.737, 26.154], [7.178, 5.089, 19.344], [2.094, 10.218, 21.422], [9.696, 1.135, 11.783], [7.576, 6.433, 20.813], [8.373, 7.363, 12.921], [9.86, 3.612, 15.556], [2.121, 2.475, 21.565], [0.328, 7.288, 22.472], [6.036, 6.511, 11.566], [1.843, 8.259, 13.461], [6.15, 9.488, 17.317], [7.837, 0.754, 18.268], [0.079, 0.882, 20.146], [2.687, 1.758, 12.04], [10.332, 10.191, 17.489], [0.716, 6.953, 14.404], [6.475, 6.508, 13.589], [7.529, 3.749, 16.948], [8.241, 9.912, 13.026], [6.674, 2.496, 19.948], [5.793, 1.797, 16.548], [9.474, 1.298, 14.391], [2.146, 6.548, 19.0], [7.47, 0.845, 22.06], [10.065, 9.825, 22.196], [9.471, 2.62, 21.745], [1.324, 4.804, 20.978], [3.302, 1.395, 17.633], [3.331, 7.383, 15.023], [3.198, 5.907, 23.887], [5.62, 1.064, 18.146], [6.752, 4.807, 22.039], [5.002, 8.478, 15.877], [8.417, 9.137, 18.438], [5.97, 1.18, 23.775], [6.525, 8.076, 19.846], [9.718, 5.445, 14.065], [9.276, 5.446, 21.404], [4.15, 7.001, 17.486], [5.993, 9.806, 23.57], [1.617, 10.255, 16.782], [2.436, 6.218, 16.868], [8.93, 4.527, 17.666], [5.622, 8.335, 13.786], [10.494, 5.257, 12.487], [8.643, 5.896, 15.48], [6.237, 7.038, 15.814], [3.952, 7.698, 19.721]]}, "structure_after_r2SCAN": {"cell_angstrom": [10.5, 10.5, 33.0], "elements": "Si O O O O Si O Si O O O O O O O O Si O O O O Si Si O Si Si Si Si O O O O O O O O O Si O O O Si Si O O O Si O Si Si Si Si O O Si O O O O O O O Si Si O O Si Si O Si O O Hf O O O Hf O O Hf O Hf Hf Hf O O O Hf Hf Hf O O O O O O O O O O O Hf O Hf Hf O O O Hf Hf O Hf O Hf O O O O O Hf Hf O O O O O Hf O O O O Hf Hf O Hf O O O O O O O Hf Hf O O O U O O O O O U O O O O O O U O O O O O O O O O O O O O U O U U U O U O O O U U U O O O O U", "tags": "111110011001101000000000011101110111111111001001100110110110101100000001212111111121211212121212122122221121111111212222212221112212211122221222111111111111111111111111111111111111111111111111", "positions_angstrom": [[2.774, 0.384, 11.27], [7.34, 2.018, 12.717], [0.942, 2.919, 13.593], [2.531, 7.04, 12.004], [4.131, 0.213, 10.458], [8.188, 0.898, 6.959], [1.486, 5.811, 5.31], [-0.005, 2.428, 14.818], [5.092, 5.264, 14.021], [5.612, 6.841, 7.306], [10.018, 4.666, 8.569], [0.658, 3.159, 10.976], [2.484, 4.476, 16.887], [2.063, 1.444, 7.93], [8.678, 8.941, 10.602], [3.98, 1.221, 5.981], [5.26, 0.381, 6.552], [0.76, 6.857, 7.625], [5.217, 0.581, 8.152], [10.128, 4.132, 6.063], [8.543, 2.496, 7.285], [6.962, 6.324, 8.105], [1.515, 7.2, 6.219], [6.756, 0.891, 6.146], [4.861, 9.972, 9.26], [2.624, 5.693, 11.084], [9.83, 2.331, 10.627], [8.59, 1.005, 12.974], [9.312, 0.175, 5.984], [5.97, 3.887, 11.312], [7.8, 4.623, 13.026], [4.034, 5.509, 10.304], [3.102, 7.544, 6.432], [4.326, 6.219, 20.238], [7.586, 10.157, 20.115], [2.788, 9.788, 12.456], [6.249, 9.412, 9.879], [-0.157, 10.313, 20.906], [1.57, 0.087, 10.224], [10.191, 1.601, 9.228], [6.509, 5.504, 9.396], [2.403, 3.285, 18.01], [1.259, 4.335, 6.023], [4.125, 8.691, 8.567], [1.512, 5.749, 9.92], [7.865, 5.227, 7.239], [2.407, 1.551, 6.299], [-0.027, 8.616, 12.492], [1.711, 3.09, 12.19], [0.943, 5.465, 8.446], [9.067, 4.085, 7.318], [7.729, 9.148, 9.292], [3.646, 10.133, 16.422], [0.387, 9.993, 7.849], [8.881, 8.724, 12.202], [0.041, 5.807, 16.696], [1.448, 0.438, 5.603], [8.499, 3.263, 10.734], [1.368, 9.752, 14.744], [7.754, 7.709, 8.538], [2.542, 4.458, 12.13], [8.077, 10.421, 8.304], [7.395, 3.45, 11.942], [5.585, 5.347, 10.692], [0.643, 8.482, 5.666], [5.111, 9.277, 6.227], [0.287, 9.986, 6.226], [4.492, 8.036, 7.111], [2.027, 2.975, 5.566], [0.948, 0.635, 8.85], [1.867, 4.512, 7.526], [8.666, 3.216, 18.995], [7.557, 10.04, 26.116], [2.296, 3.059, 23.999], [3.676, 10.033, 27.602], [-0.291, 9.038, 19.899], [3.216, 8.214, 23.242], [3.569, 4.488, 22.043], [-0.305, 4.583, 23.372], [-0.065, 3.372, 20.304], [3.973, 1.502, 22.256], [1.896, 1.236, 22.848], [-0.278, 1.278, 27.213], [4.508, 5.246, 23.619], [6.442, 1.291, 25.833], [9.572, 5.523, 18.925], [0.961, 1.697, 15.879], [4.974, 1.286, 27.226], [4.83, 4.22, 20.453], [2.314, 6.524, 26.122], [2.44, 10.003, 23.958], [0.867, 10.026, 27.64], [2.595, 9.426, 18.908], [3.676, 6.528, 27.604], [1.117, 8.401, 16.887], [0.868, 6.523, 27.64], [7.082, 8.327, 22.032], [6.121, 6.54, 27.654], [0.871, 3.025, 27.64], [7.821, 6.522, 23.969], [3.726, 4.783, 25.638], [-0.276, 8.276, 27.217], [3.722, 1.281, 25.641], [-0.277, 4.776, 27.216], [7.735, 1.813, 20.204], [0.102, 1.51, 23.522], [3.679, 3.035, 27.595], [0.926, 3.279, 18.608], [5.831, 9.819, 21.361], [-0.228, 6.976, 20.513], [3.95, 9.125, 21.545], [8.755, 1.295, 23.385], [3.58, 3.607, 19.082], [8.324, 4.685, 23.162], [8.969, 1.29, 25.629], [2.154, 7.479, 21.553], [8.974, 8.285, 25.633], [3.726, 8.276, 25.644], [8.926, 10.04, 27.587], [4.973, 4.786, 27.228], [7.559, 6.539, 26.122], [4.885, 7.12, 23.26], [6.444, 8.288, 25.836], [6.122, 3.037, 27.648], [6.119, 10.037, 27.645], [7.784, 10.122, 24.094], [1.542, 4.539, 22.795], [5.124, 3.235, 24.053], [1.195, 1.276, 25.825], [8.928, 6.534, 27.595], [7.644, 2.934, 24.028], [7.557, 3.04, 26.117], [2.312, 10.027, 26.123], [8.256, 7.564, 19.438], [8.636, 8.34, 23.425], [8.628, 8.59, 16.887], [8.971, 4.788, 25.632], [1.2, 8.275, 25.832], [6.444, 4.793, 25.838], [1.196, 4.776, 25.827], [4.936, 0.308, 19.609], [8.93, 3.036, 27.589], [4.975, 8.283, 27.231], [2.312, 3.028, 26.118], [6.562, 5.274, 19.293], [1.353, 10.504, 21.387], [9.644, 1.176, 11.751], [6.783, 6.715, 20.664], [8.263, 7.383, 12.956], [9.747, 3.766, 15.346], [1.357, 2.815, 21.563], [-0.395, 7.611, 22.387], [5.932, 6.532, 11.744], [1.814, 8.32, 13.474], [6.068, 9.551, 17.33], [7.414, 1.03, 18.165], [-0.671, 1.179, 20.136], [2.699, 1.839, 11.942], [10.336, 10.571, 17.597], [0.906, 6.82, 14.545], [6.33, 6.547, 13.778], [7.209, 3.983, 16.721], [8.162, 9.956, 12.989], [5.974, 2.674, 19.758], [5.334, 2.068, 16.485], [9.361, 1.369, 14.342], [1.44, 6.858, 19.022], [6.728, 1.116, 21.999], [9.306, 10.128, 22.173], [8.717, 2.956, 21.672], [0.652, 5.169, 20.985], [2.819, 1.719, 17.668], [3.292, 7.67, 15.072], [2.537, 6.232, 23.894], [5.136, 1.25, 18.019], [6.132, 4.948, 22.079], [4.823, 8.453, 16.145], [8.219, 9.528, 18.343], [5.235, 1.403, 23.764], [5.688, 8.279, 19.857], [9.577, 5.59, 14.035], [8.519, 5.841, 21.352], [3.598, 7.218, 17.616], [5.223, 10.019, 23.507], [1.556, 10.462, 16.882], [1.785, 6.489, 16.877], [8.462, 4.783, 17.646], [5.7, 8.431, 14.138], [10.432, 5.313, 12.508], [8.311, 6.041, 15.338], [5.938, 6.886, 16.049], [3.211, 7.897, 19.85]]}, "run_times": ["melt and quench of 2 cells with the learned potential PET-MAD, 64 runs (192 atoms): 3,184 to 7,906 s each on 4 vCPUs (AMD EPYC, Intel Xeon).", "r²SCAN relaxation, 128 runs (192 atoms): 1,016 to 10,690 s each on 16 vCPUs (AMD EPYC, Intel Xeon).", "HSE06 single point, 4 runs (192 atoms): 844 to 1,442 s each on 16 vCPUs (AMD EPYC)."]}